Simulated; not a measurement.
{"film": "amorphous In–Ga–Zn oxide (In:Ga:Zn = 1:2:1)", "defect": "a proton", "series": "Protons in whole cells of amorphous In–Ga–Zn oxides, from film to film", "method": "Plane-wave PAW DFT in our DFT code, at the one k-point (¼, ¼, ¼) and at the film's own fixed lattice. r²SCAN found the structures, with the middle of a smooth cutoff at 330 eV in the searches and then at 540 eV. HSE06, DD-PBE0 and HISS are single points at those structures, at 510 eV. DD-PBE0 has 1/ε∞ = 0.287 of exact exchange, by the film's calculated ε∞, and HISS is a double range-separated hybrid. An even number of electrons was relaxed without spin, and then tested for a lower magnetic state in r²SCAN, but not in the hybrids. \"HSE06, relaxed\" has each structure converged again in HSE06. The search alone was at the k-point (½, ½, ½). A site is named by the metals about its O in the perfect film. The proton was relaxed from three starts on every O, and from more on the lower ones, with no anneal of the film. The hydride was relaxed in holes throughout the cell, and again about the lowest. A minimum or a hop wasn't kept if its atoms that move over 0.5 Å are 20 or more, and form a chain across the cell, and so join their own images. A glass can relax for good when it's disturbed. So at low or limiting minima the defect was undone and the film relaxed, and any gain of over 0.05 eV was added back there, and at each minimum that is nearer to that film than to the first. That test can miss a gain, so a low site may still owe some of its depth to one. It can also find a gain that a form hadn't taken, which puts that form too high. H⁻ was also searched at a few single sites of the same cell, at (¼, ¼, ¼) and with its hops. The lowest of those forms count too where, after tests for a chain and for a gain, they lie clearly under the others in r²SCAN or in a hybrid's single point. At −1, H was also searched throughout the cell as a hydroxyl beside two electrons that metals trap, mostly by drawing two metals together as the O between them made way. That search was at (¼, ¼, ¼), and passed over any form whose undoing left the glass itself lower. Each such form has its own correction for images. It had no hops, so how fast it arises is unknown. The table's energies are r²SCAN single points at 540 eV on the search's structures. An O's lowest minimum may also be one that the search for hops came upon, and the low sites were searched hardest. The cell's lowest were relaxed again at 540 eV. A linear fit of ours, of the hybrids' energies to interatomic distances, then picked any further minima of charge +1 that a hybrid might put under the lowest, and up to three of those were converged too. One was passed over if it lay in another relaxed film, or if its own or a neighbour's undoing showed a gain in r²SCAN, or by that fit one of over half its depth in a hybrid. No value is the fit's. A formation energy has the Fermi level at the same method's conduction edge, with the atoms at rest, counts O from ½O₂ and H from ½H₂, and has Kumagai and Oba's correction for a charge's images, as the mean over the cell's converged structures at that charge. The level is the Fermi level at which the lowest forms that were found at the two charges tie, wherever they lie in the cell. It's counted from that edge, so one in the gap is negative. Lengths, charges and harmonic wavenumbers are r²SCAN's. In, Ga and Zn count as bonded to O within 2.65, 2.35 and 2.5 Å, and to H within 2.45, 2.2 and 2.25. A bond to O is broken or made if it passes that by 0.15 Å on both sides.", "film's_making": "The film is modelled by 8 cubic, periodic and stoichiometric cells of 171 atoms, with no surface and no hydrogen of their own. A learned potential cooled each from a melt, at 10 K/ps from 1,900 to 700 K, at no pressure. r²SCAN relaxed the cells to zero pressure, though a cube keeps a shear stress of about 1 GPa, and aged them: it put a vacancy (neutral, and +2) or a proton at each O, or a hydride beside each metal atom, relaxed, undid that and relaxed again, and kept any form that was over 0.04 eV lower with no O–O or metal–metal bond. A wider search can still find lower ones. A sputtered or ALD film isn't made so, and its structure may differ.", "known_errors": "In six cells of different compositions, r²SCAN's search for the proton went on with more starts at every O and about 70% more hops, which lowered the lowest site in one, by 0.06 eV. An anneal by a learned potential, of 32 ps at up to 900 K, then led to a deeper site in two, by 0.12 and 0.18 eV (9 and 15% of the long-range barrier), or in all six, by up to 0.5, if changes that span the cell count. None of those cells was of lowered density. Some of a site's depth in a hybrid may be a gain of the film's that r²SCAN lacks. The remaining tests were of defects at single sites in such films. Forms in five compositions were relaxed again in cells eight times as large, in r²SCAN at the lower cutoff and with no new search. Some bare vacancies then gave their electrons to the band, and fell by 0.4 to 1.5 eV (30% of r²SCAN's gap or more), so the small cell can hold forms that a film wouldn't. They were all three neutral ones whose filled level lay within 0.3 eV of the conduction edge, three of 13 from there to 0.7, and seven of nine at +1 within 0.6, but none of 13 deeper forms. With electrons kept at the defect, 39 levels moved by 0.05 eV (root mean square; 4% of that gap), and 81 formation energies by 0.06, but 20 others, in which more than five atoms move over 0.5 Å, by 0.18 (15%). At the same structures, 16 r²SCAN levels differed in VASP by 0.04 eV, and 40 formation energies by 0.07 (root mean squares; 3 and 5% of the gap). From each method's conduction edge, 29 levels lay on average 0.57 eV higher in r²SCAN than in the RPA with G₀W₀'s edge, and 0.40 higher in HSE06 (19 and 14% of G₀W₀'s gap). DD-PBE0's and HISS's differed from the RPA's by 2 and 5% of it (root mean squares), though their gaps are 17% wider. Those tests were made before the hydroxyl was searched at −1. With about twice the starts its energy stayed within 0.05 eV at 17 of 24 sites, fell at six, by up to 0.3 eV (about 25% of r²SCAN's gap), and rose at one, by 0.4. A site then also starts from the whole cell's other minima, which lowered about one in eight, by a median of 0.3 eV and up to 1.2. Others may be missed by as much. In cells eight times as large, 20 forms with two electrons trapped beside one H were relaxed again too. Five of the nine whose filled level lay over r²SCAN's conduction edge or within 0.3 eV of it gave them to the band, but none of 11 deeper ones. With their electrons kept, their levels moved by 0.05 eV (root mean square; 3% of r²SCAN's gap). With the hydroxyl, 13 r²SCAN levels differed in VASP by 0.02 eV (2% of the gap), and 11 lay on average 0.57 eV over the RPA's, HSE06's 0.36 over, DD-PBE0's 0.04 under and HISS's 0.06 over (19, 12, 1 and 2% of G₀W₀'s gap). The correction for images puts its whole charge at the H, which by a model of two point charges lowers its level by about 0.02 eV.", "lab_check": "We found no measured thermodynamic level or formation energy of this defect in an amorphous film, so those and their trends with composition are unchecked. r²SCAN and HSE06 make H a shallow donor in crystalline ZnO, In₂O₃ and β-Ga₂O₃, as H or muonium is observed to be, while DD-PBE0 and HISS put its (+1/−1) level 0.3 eV under β-Ga₂O₃'s conduction edge. In dense amorphous InGaZnO₄ each method makes the lowest H⁺ stabler than the lowest H⁻ up to the conduction edge, in all eight cells, and in HSE06 no neutral atom was stable at any of 58 sites, as measured carriers and muons imply. A hydroxyl beside two trapped electrons, which was searched after that check, is stabler than the cell's lowest H⁺ at the edge in one of them in DD-PBE0 and HISS, and in none in r²SCAN or HSE06. With no bar set, H⁻'s filled level there (at the 50 or so sites where it stood out from the valence band) was on average 27% shallower in HSE06 than a measured state that grows with H but may be OH's, and 3 to 6% deeper in HISS and DD-PBE0. Five of hydrogen's harmonic wavenumbers in crystalline ZnO and In₂O₃ were 5.3% from measured ones in r²SCAN (root mean square, with the stretches' anharmonicity taken out), which just misses our bar of 5%. HSE06's gap of amorphous InGaZnO₄ is 21% under measured ones, and DD-PBE0's and HISS's are 8 to 9% over.", "cell": {"name": "cell 5", "atoms": "In18 Ga36 Zn18 O99", "side_Å": 13.03, "film's_density_g/cm³": 5.66, "defects_per_cm³": "5e+20"}, "table_in_r²SCAN": {"columns": "the O and its metals; and at its lowest minimum, H's distances to that O and to the next in Å, the furthest move of an atom of the film in Å, and the energy. Energies are in eV, over the table's lowest.", "rows": ["72 In2Ga 1.026 1.56 1.0 0.30", "73 Ga3 1.091 1.37 0.7 0.92", "74 InGaZn 0.974 2.08 0.3 0.98", "75 In2Ga2 0.986 1.76 0.4 1.12", "76 InGa2 1.005 1.72 0.4 1.28", "77 InGaZn 0.991 2.08 0.6 0.65", "78 GaZn3 0.973 2.40 1.0 0.86", "79 Ga2Zn 1.013 1.66 0.8 0.56", "80 In3Ga 0.966 2.10 1.1 0.94", "81 In2Zn 1.001 1.61 0.6 0.29", "82 Ga3 1.017 1.51 0.8 0.89", "83 InGa2 0.992 1.82 0.6 1.11", "84 Ga2Zn 1.012 1.57 0.7 0.30", "85 In2Ga2 1.011 1.57 0.8 0.82", "86 InGa2 0.970 2.19 0.9 0.09", "87 Ga2Zn 0.973 2.30 0.7 0.67", "88 InGaZn 0.998 1.71 0.6 0.35", "89 InGa2 0.974 2.09 0.9 0.14", "90 Ga2Zn 0.972 2.57 0.3 0.62", "91 InGa2 0.982 1.99 0.3 0.50", "92 InGa2 0.974 2.73 0.3 1.08", "93 InGaZn 1.001 1.71 0.7 0.29", "94 In2Ga 0.984 1.89 0.5 0.64", "95 In2GaZn 0.974 2.16 1.2 0.37", "96 InGaZn 0.985 2.04 0.6 0.49", "97 In2Ga 1.038 1.50 0.7 0.47", "98 In2Ga 0.982 2.03 0.3 0.78", "99 GaZn3 0.991 1.84 0.6 1.56", "100 Ga2Zn 0.977 2.25 1.3 0.30", "101 InGa2 0.975 2.38 0.4 0.96", "102 Ga3 0.984 1.91 0.8 0.63", "103 InGa2Zn 0.967 2.62 0.9 1.27", "104 InGaZn 0.972 2.31 0.4 0.64", "105 In2Zn2 0.966 2.45 1.2 1.10", "106 Ga2Zn 0.979 2.22 0.8 0.81", "107 InGa2 0.976 2.00 0.6 0.68", "108 In2Ga 0.970 2.21 0.5 1.18", "109 InGaZn2 0.976 2.30 0.9 0.72", "110 Ga2Zn 0.975 2.03 0.8 0.55", "111 InGa2 1.005 1.71 1.1 0.28", "112 InGaZn 0.973 2.35 0.7 0.53", "113 Ga3 1.036 1.48 1.1 0.51", "114 Ga2Zn 0.997 1.77 0.5 0.60", "115 Ga2Zn2 0.976 2.05 0.7 0.94", "116 Ga2Zn 1.010 1.80 1.0 0.97", "117 InGaZn 0.976 2.32 0.6 0.34", "118 In2Ga2 0.990 1.79 0.6 1.34", "119 InGaZn 1.003 1.60 0.4 0.94", "120 Ga2Zn2 0.989 1.74 0.5 0.41", "121 In2Ga 0.970 2.98 0.5 0.57", "122 InGa2 0.997 1.85 0.4 0.80", "123 Ga2Zn2 0.969 1.95 1.0 0.78", "124 InGa2 0.973 2.42 0.4 0.61", "125 InGa2Zn 0.997 1.60 1.0 0.22", "126 InGa2 0.968 2.47 0.6 0.39", "127 InGaZn 0.969 2.27 0.6 0.57", "128 In2GaZn 0.970 1.88 0.4 0.47", "129 InGaZn2 1.018 1.49 1.2 0.62", "130 Ga3Zn 0.997 1.66 0.8 0.61", "131 Ga2 0.977 2.17 0.3 0.03", "132 Ga2Zn 1.001 1.59 1.0 0.83", "134 In2Ga 1.011 1.61 0.5 0.64", "135 In2GaZn 0.970 2.23 0.6 0.50", "136 InGa2Zn 0.972 2.23 0.9 1.09", "137 Ga3 0.971 2.36 0.9 0.80", "138 In3Zn 0.978 1.86 0.5 0.78", "139 In2Zn 0.986 1.82 0.6 0.47", "140 InGaZn 0.995 1.90 1.4 0.46", "141 Ga3 1.001 1.71 1.2 0.75", "142 InGa2 0.993 1.89 0.5 1.24", "143 InGaZn2 0.974 1.98 0.5 0.38", "144 InGaZn2 0.971 2.39 0.5 0.40", "145 InZn3 0.973 2.51 0.9 1.07", "146 InGaZn2 0.996 1.70 0.9 0.79", "147 In4 0.991 1.78 0.5 1.00", "148 InGaZn 0.990 1.91 0.6 0.63", "149 In3 0.972 2.43 0.6 0.00", "150 Ga2Zn 0.981 1.98 0.6 0.73", "151 InGa2 0.973 2.20 0.3 1.38", "152 InGaZn 0.989 1.79 0.4 0.29", "153 Ga2Zn 0.967 2.51 0.9 0.07", "154 In2Zn 0.978 1.89 0.3 0.60", "155 GaZn3 0.986 1.88 1.3 0.39", "156 InGaZn2 1.001 1.74 0.9 0.32", "157 In2GaZn 0.983 1.80 0.5 0.43", "158 In2Ga 0.988 1.88 0.8 0.62", "159 InGaZn 0.976 2.22 1.1 0.15", "160 InGa2 0.974 2.27 0.6 0.73", "161 InGa2 0.994 1.68 1.0 0.56", "162 In2Ga2 0.978 2.36 0.7 0.84", "163 InGaZn2 0.972 2.50 1.4 0.49", "164 InGa2Zn 1.029 1.51 0.7 0.35", "166 Ga2Zn 0.999 1.73 0.5 0.56", "167 InGa2 0.970 2.31 0.8 0.84", "168 InGa2 0.982 2.01 0.3 0.77", "169 InGa2Zn 0.973 2.25 0.7 0.81", "170 Ga2Zn2 0.974 2.12 1.4 1.16"], "mean_eV": 0.66, "standard_deviation_eV": 0.32, "mean_by_metals_eV": {"In2GaZn": "0.44 at 4 sites", "In2Zn": "0.45 at 3 sites", "InGaZn": "0.52 at 14 sites", "InGaZn2": "0.53 at 7 sites", "Ga2Zn": "0.58 at 13 sites", "In2Ga": "0.65 at 8 sites", "InGa2": "0.75 at 18 sites", "InGa2Zn": "0.75 at 5 sites", "Ga3": "0.75 at 6 sites", "Ga2Zn2": "0.83 at 4 sites", "GaZn3": "0.93 at 3 sites", "In2Ga2": "1.03 at 4 sites"}}, "O_on_which_no_minimum_was_kept": {"InGa2": 1, "Ga3": 1}, "cell's_gap_eV": {"r²SCAN": 1.58, "HSE06": 2.73, "DD-PBE0": 3.8, "HISS": 3.62, "HSE06, relaxed": 2.77}, "lowest_at_charge_+1": [{"site": "O 149 (In3)", "its_metals_in_the_perfect_film_(and_how_many_O_each_has)": "In at 2.07 Å (5 O), In at 2.12 Å (6 O), In at 2.20 Å (5 O)", "hydrogen_is": "a hydroxyl", "hydrogen": [{"nearest_O_Å": 0.972, "next_O_Å": 2.43, "between_those_O_Å": 3.37, "nearest_O's_metals": "In at 2.16 Å (5 O), In at 2.27 Å (6 O), In at 2.57 Å (5 O)", "Bader_charge_e": 0.6}], "H's_wavenumbers_cm⁻¹": [3644, 901, 664], "film's_change": {"furthest_move": "In by 0.57 Å", "move_over_0.5_Å": "1 In", "bonds_broken": "1 In–O", "bonds_made": "1 In–O"}, "atoms_within_3.5_Å_xyz": "H 0.00 0.00 0.00; O -0.37 0.58 0.69; O 1.35 -1.61 -1.22; In 0.07 2.69 0.54; O 0.83 -2.13 1.61; In -2.53 0.10 1.18; In 0.10 -0.71 2.86; Zn 2.30 -1.95 0.46; O -2.03 -1.93 1.34; O -1.39 -1.59 -2.37; Ga 0.01 -2.67 -1.84; O -3.06 0.68 -0.91; O 2.17 2.40 0.99; Ga -0.66 -3.11 1.28", "formation_energy_eV": {"r²SCAN": -0.8, "HSE06": -0.61, "DD-PBE0": -0.2, "HISS": -0.38, "HSE06, relaxed": -0.59}}, {"site": "O 149 (In3)", "its_metals_in_the_perfect_film_(and_how_many_O_each_has)": "In at 2.07 Å (5 O), In at 2.12 Å (6 O), In at 2.20 Å (5 O)", "hydrogen_is": "a hydroxyl", "hydrogen": [{"nearest_O_Å": 0.971, "next_O_Å": 2.51, "between_those_O_Å": 3.43, "nearest_O's_metals": "In at 2.16 Å (5 O), In at 2.27 Å (6 O), In at 2.57 Å (5 O)", "Bader_charge_e": 0.6}], "H's_wavenumbers_cm⁻¹": [3660, 912, 629], "film's_change": {"furthest_move": "Zn by 0.73 Å", "move_over_0.5_Å": "1 Zn", "bonds_broken": "1 Zn–O", "bonds_made": "1 Zn–O"}, "atoms_within_3.5_Å_xyz": "H 0.00 0.00 0.00; O -0.32 0.57 0.72; O 1.47 -1.68 -1.15; In 0.12 2.68 0.57; In -2.47 0.06 1.23; O 0.90 -2.17 1.69; In 0.10 -0.74 2.89; O -1.27 -1.62 -2.23; O -1.94 -1.97 1.39; Zn 2.39 -1.92 0.55; O -3.00 0.63 -0.77; Ga 0.08 -2.71 -1.78; O 2.21 2.39 1.02; Ga -0.56 -3.16 1.33", "formation_energy_eV": {"r²SCAN": -0.78, "HSE06": -0.6, "DD-PBE0": -0.2, "HISS": -0.39, "HSE06, relaxed": -0.57}}, {"site": "O 149 (In3)", "its_metals_in_the_perfect_film_(and_how_many_O_each_has)": "In at 2.07 Å (5 O), In at 2.12 Å (6 O), In at 2.20 Å (5 O)", "hydrogen_is": "a hydroxyl", "hydrogen": [{"nearest_O_Å": 0.971, "next_O_Å": 2.43, "between_those_O_Å": 3.37, "nearest_O's_metals": "In at 2.17 Å (5 O), In at 2.26 Å (6 O), In at 2.57 Å (5 O)", "Bader_charge_e": 0.6}], "H's_wavenumbers_cm⁻¹": [3655, 893, 652], "film's_change": {"furthest_move": "O by 0.29 Å"}, "atoms_within_3.5_Å_xyz": "H 0.00 0.00 0.00; O -0.38 0.57 0.69; O 1.36 -1.63 -1.19; In 0.05 2.70 0.55; In -2.53 0.09 1.17; O 0.81 -2.15 1.64; In 0.04 -0.73 2.86; Zn 2.30 -1.92 0.51; O -2.03 -1.95 1.33; O -1.37 -1.59 -2.34; O -3.03 0.67 -0.91; Ga 0.01 -2.69 -1.82; O 2.14 2.40 0.99; Ga -0.66 -3.14 1.29", "formation_energy_eV": {"r²SCAN": -0.77, "HSE06": -0.58, "DD-PBE0": -0.15, "HISS": -0.31, "HSE06, relaxed": -0.55}}], "lowest_H⁻_at_charge_−1,_from_171_starts": [{"hydrogen_is": "H on metal", "hydrogen": [{"nearest_O_Å": 2.836, "its_metals": "Ga at 1.65 Å (3 O), In at 2.07 Å (5 O)", "Bader_charge_e": -0.46}], "H's_wavenumbers_cm⁻¹": [1599, 670, 611], "film's_change": {"furthest_move": "O by 2.51 Å", "move_over_0.5_Å": "2 O, 1 Zn, 1 In and 1 Ga", "bonds_broken": "2 In–O, 1 Ga–O and 2 Zn–O", "bonds_made": "2 In–O, 1 Ga–O and 3 Zn–O"}, "atoms_within_3.5_Å_xyz": "H 0.00 0.00 0.00; Ga 1.20 0.12 1.13; In -1.36 -0.23 -1.54; O 2.40 0.55 -1.40; O 2.38 -1.25 0.93; O 0.55 -0.20 2.80; O 2.17 1.73 1.07; O -2.95 -0.55 -0.33; O -1.82 1.88 -1.55; O -0.12 0.46 -3.14; O -1.10 -2.19 -2.19; O -0.30 3.04 1.45; Zn 3.12 -1.36 -0.83", "formation_energy_eV": {"r²SCAN": 0.1, "HSE06": -0.05, "DD-PBE0": -0.51, "HISS": -0.46, "HSE06, relaxed": -0.09}, "notes": ["It came from the search at a single site, whose runs are in that one's record.", "The film doesn't go back once this form is undone, but in r²SCAN stays 0.42 eV over where it began, which could hide a gain of its own."]}, {"hydrogen_is": "H on metal", "hydrogen": [{"nearest_O_Å": 2.735, "its_metals": "Ga at 1.63 Å (3 O), In at 2.02 Å (5 O)", "Bader_charge_e": -0.47}], "H's_wavenumbers_cm⁻¹": [1753, 676, 623], "film's_change": {"furthest_move": "Ga by 0.86 Å", "move_over_0.5_Å": "1 Ga", "bonds_broken": "1 Ga–O", "bonds_made": "1 Zn–O"}, "atoms_within_3.5_Å_xyz": "H 0.00 0.00 0.00; Ga 0.36 -0.04 -1.59; In -0.27 0.54 1.92; O -1.22 -0.61 -2.37; O 1.25 1.60 -1.86; O -2.06 1.53 1.07; O 1.64 -1.29 -1.85; O 0.59 2.53 1.10; O -0.72 -1.46 2.37; Ga 0.62 2.91 -0.77; O 1.86 0.42 2.43; Zn -2.36 -1.74 -1.29", "formation_energy_eV": {"r²SCAN": 0.28, "HSE06": 0.08, "DD-PBE0": -0.38, "HISS": -0.34, "HSE06, relaxed": 0.04}}, {"hydrogen_is": "H on metal", "hydrogen": [{"nearest_O_Å": 2.316, "its_metals": "In at 1.72 Å (3 O)", "Bader_charge_e": -0.31}], "H's_wavenumbers_cm⁻¹": [1815, 458, 395], "film's_change": {"furthest_move": "In by 0.91 Å", "move_over_0.5_Å": "1 In and 1 O", "bonds_broken": "1 In–O"}, "atoms_within_3.5_Å_xyz": "H 0.00 0.00 0.00; In 0.36 -1.27 -1.10; O 0.01 1.25 1.95; In -2.10 1.33 1.39; O -0.63 -0.84 -2.87; O -2.53 -0.67 1.68; O 1.97 -2.24 0.91; O -0.47 -3.11 -0.60; O 3.03 0.71 -0.85; O -0.48 2.12 -2.41; O 2.27 -1.38 -2.06; Zn 3.24 -0.98 0.08; O -1.26 3.18 0.45; Zn 0.24 -3.25 1.20", "formation_energy_eV": {"r²SCAN": 0.46, "HSE06": 0.27, "DD-PBE0": -0.17, "HISS": -0.08, "HSE06, relaxed": 0.23}}], "level_(+1/−1)_with_H⁻_alone_at_−1,_from_the_conduction_edge_eV": {"r²SCAN": 0.45, "HSE06": 0.28, "DD-PBE0": -0.16, "HISS": -0.04, "HSE06, relaxed": 0.25}, "methods_agree_on_its_sign": false, "lowest_hydroxyls_beside_two_trapped_electrons_at_charge_−1,_from_375_starts": [{"hydrogen_is": "a hydroxyl", "hydrogen": [{"nearest_O_Å": 0.976, "next_O_Å": 2.17, "between_those_O_Å": 3.05, "nearest_O's_metals": "Ga at 1.91 Å (4 O), Ga at 2.01 Å (5 O), Zn at 2.41 Å (5 O)", "Bader_charge_e": 0.61}], "trapped_electrons": {"of_the_highest_filled_level": "In with 3 O has 27% (and gains 0.82 e), In with 5 O has 10% (and gains 0.22 e)", "closest_of_those_metals": "In–In at 3.02 Å, against 5.24 in the perfect film"}, "H's_wavenumbers_cm⁻¹": [3555, 1017, 752], "film's_change": {"furthest_move": "In by 2.69 Å", "move_over_0.5_Å": "2 In, 2 Zn and 4 O", "bonds_broken": "4 In–O and 2 Zn–O", "bonds_made": "2 In–O and 3 Zn–O"}, "atoms_within_3.5_Å_xyz": "H 0.00 0.00 0.00; O 0.97 -0.04 -0.13; O -1.93 0.70 -0.69; Ga 1.34 -1.62 -1.13; Zn -0.95 0.18 -2.27; Ga 1.59 1.76 -0.78; O -0.14 -1.56 -2.14; Zn 1.82 0.36 2.09; O 1.67 2.04 1.10; O 0.57 1.48 -2.42; O -2.01 -1.48 1.50; O 0.70 -0.87 3.05; In -3.14 0.28 1.14; O 1.83 -2.82 0.15", "formation_energy_eV": {"r²SCAN": -0.28, "HSE06": -0.54, "DD-PBE0": -0.98, "HISS": -0.87, "HSE06, relaxed": -0.58}, "notes": ["The film doesn't go back once this form is undone, but in r²SCAN stays 0.48 eV over where it began, which could hide a gain of its own."]}, {"hydrogen_is": "a hydroxyl", "hydrogen": [{"nearest_O_Å": 0.975, "next_O_Å": 2.45, "between_those_O_Å": 3.4, "nearest_O's_metals": "Ga at 1.90 Å (3 O), In at 2.19 Å (6 O)", "Bader_charge_e": 0.6}], "trapped_electrons": {"of_the_highest_filled_level": "In with 3 O has 13% (and gains 0.72 e), Ga with 3 O has 11% (and gains 0.44 e)", "closest_of_those_metals": "In–Ga at 2.71 Å, against 3.83 in the perfect film"}, "H's_wavenumbers_cm⁻¹": [3597, 1120, 546], "film's_change": {"furthest_move": "O by 2.71 Å", "move_over_0.5_Å": "2 O, 1 Zn, 1 In and 1 Ga", "bonds_broken": "2 In–O, 1 Ga–O and 3 Zn–O", "bonds_made": "1 In–O and 3 Zn–O"}, "atoms_within_3.5_Å_xyz": "H 0.00 0.00 0.00; O 0.66 -0.30 -0.65; Ga 2.29 -0.29 0.30; O -2.02 0.83 1.12; O 1.53 -0.51 1.98; In -0.59 -0.57 -2.44; O -2.33 -0.81 -1.45; O 0.68 2.80 0.69; O -0.95 1.57 -2.35; Ga -3.12 0.26 -0.19; Zn 0.46 -2.07 2.38; O 3.18 1.36 0.27; Ga -1.89 0.41 2.91", "formation_energy_eV": {"r²SCAN": -0.19, "HSE06": -0.45, "DD-PBE0": -0.87, "HISS": -0.72, "HSE06, relaxed": -0.48}, "notes": ["The film doesn't go back once this form is undone, but in r²SCAN stays 0.32 eV over where it began, which could hide a gain of its own."]}, {"hydrogen_is": "a hydroxyl", "hydrogen": [{"nearest_O_Å": 0.973, "next_O_Å": 1.91, "between_those_O_Å": 2.75, "nearest_O's_metals": "Zn at 1.97 Å (4 O), In at 2.20 Å (6 O)", "Bader_charge_e": 0.58}], "trapped_electrons": {"of_the_highest_filled_level": "Ga with 3 O has 21% (and gains 0.64 e), In with 4 O has 18% (and gains 0.56 e)", "closest_of_those_metals": "Ga–In at 2.63 Å, against 3.41 in the perfect film"}, "H's_wavenumbers_cm⁻¹": [3577, 881, 776], "film's_change": {"furthest_move": "O by 2.51 Å", "move_over_0.5_Å": "1 O, 1 Zn and 2 In", "bonds_broken": "3 In–O, 1 Ga–O and 1 Zn–O", "bonds_made": "2 In–O, 1 Ga–O and 1 Zn–O"}, "atoms_within_3.5_Å_xyz": "H 0.00 0.00 0.00; O -0.85 0.36 0.30; O 0.97 -0.53 -1.56; Ga -0.09 0.88 -2.23; Zn -1.94 -1.22 0.77; In -0.81 1.25 2.31; In 1.99 -2.00 -0.45; O 0.83 2.40 -1.59; O 0.50 -2.92 0.59; O -1.50 -0.80 2.71; O 1.32 1.12 2.83", "formation_energy_eV": {"r²SCAN": -0.16, "HSE06": -0.41, "DD-PBE0": -0.85, "HISS": -0.69, "HSE06, relaxed": -0.44}, "notes": ["The film doesn't go back once this form is undone, but in r²SCAN stays 0.42 eV over where it began, which could hide a gain of its own."]}], "that_level_with_the_lower_of_H⁻_and_a_hydroxyl_beside_two_trapped_electrons_eV": {"r²SCAN": 0.26, "HSE06": 0.03, "DD-PBE0": -0.39, "HISS": -0.24, "HSE06, relaxed": 0.0}, "methods_agree_on_that_one's_sign": false, "notes": ["The defect was undone at 59 minima of charge +1, and the film gained under 0.05 eV at each."], "run_times": ["rough r²SCAN relaxations of a search, in our DFT code, 178 runs (171 to 172 atoms): 115 to 2,392 s each on 4 vCPUs (AMD EPYC, Intel Xeon).", "r²SCAN single points at the search's sites, with the search for lower states, in our DFT code, 4 runs (172 atoms): 11 to 121 s each on one H200.", "r²SCAN single points at the search's sites, with the search for lower states, in our DFT code (172 atoms): 88 s on one H100.", "r²SCAN relaxation and single point, in our DFT code, 9 runs (172 atoms): 12 to 25 s each on one H200.", "single points in HSE06, DD-PBE0, HISS, with the search for lower states, in our DFT code, 21 runs (171 to 172 atoms): 38 to 79 s each on one H200.", "HSE06 relaxation and single point, in our DFT code, 10 runs (171 to 172 atoms): 22 to 33 s each on one H200.", "r²SCAN relaxation and single point, in our DFT code, 8 runs (171 to 172 atoms): 191 to 730 s each on 8 vCPUs (AMD EPYC, Intel Xeon).", "rough r²SCAN relaxations of a search, in our DFT code (171 atoms): 49 s on 8 vCPUs (AMD EPYC).", "single points in r²SCAN, HSE06, DD-PBE0, HISS, with the search for lower states, in our DFT code (171 atoms): 123 s on one H200.", "single points in HSE06, with the search for lower states, in our DFT code (171 atoms): 34 s on one H200.", "the whole cell's rough r²SCAN force constants, by finite differences, in our DFT code, 19 runs (172 atoms): 118 to 159 s each on one H200.", "r²SCAN saddle search and single point, in our DFT code, 10 runs (172 atoms): 13 to 27 s each on one H200.", "HSE06 saddle search and single point, in our DFT code, 11 runs (172 atoms): 27 to 41 s each on one H200.", "r²SCAN saddle search and single point, in our DFT code (172 atoms): 13 s on one H100.", "the molecule H₂ in each method, in our DFT code (2 atoms): 43 s on one H200.", "single points in HSE06, DD-PBE0, HISS, with the search for lower states, in our DFT code, 13 runs (172 atoms): 45 to 65 s each on one H100.", "HSE06 relaxation and single point, in our DFT code, 3 runs (172 atoms): 29 to 40 s each on one H100.", "the whole cell's rough r²SCAN force constants, by finite differences, in our DFT code, 10 runs (172 atoms): 134 to 208 s each on one H100.", "r²SCAN saddle search and single point, in our DFT code, 9 runs (172 atoms): 198 to 540 s each on 8 vCPUs (AMD EPYC, Intel Xeon).", "HSE06 saddle search and single point, in our DFT code, 9 runs (172 atoms): 30 to 45 s each on one H100.", "r²SCAN force constants by finite differences, in our DFT code, 8 runs (172 atoms): 13 to 20 s each on one H200.", "r²SCAN force constants by finite differences, in our DFT code (172 atoms): 14 s on one H100.", "r²SCAN force constants by finite differences, in our DFT code, 4 runs (172 atoms): 357 to 694 s each on 8 vCPUs (AMD EPYC, Intel Xeon).", "HSE06 relaxation and single point, in our DFT code (172 atoms): 573 s on 16 vCPUs (Intel Xeon)."]}